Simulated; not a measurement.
{"material": "amorphous Ga₆₆Sn₁₉Si₁₅ oxide", "family": "amorphous oxide semiconductors", "design": {"base": "Ga", "second": "Sn", "second_percent": 19, "third": "Si", "third_percent": 15, "fourth": null, "fourth_percent": 0}, "nominal_atomic_percent": {"Ga": 24.72, "O": 62.55, "Si": 5.62, "Sn": 7.12}, "method": "One cell of this glass, which learned potentials quenched from the melt and DFT then relaxed. One cell's values scatter about the glass's. Springs kept the hot anions from pairing. So fast a quench leaves more disorder than a real glass has, and the composition may really crystallise or unmix. VASP then calculated the cells in r²SCAN+rVV10 at one k-point, without spin. A cell counts as relaxed if no force is over 0.15 eV/Å. A learned potential proposes how the ions follow a strain or a field, and directions in which it slides are pinned. That can leave one cell's modulus a fifth too high. The moduli are Voigt's averages, an upper bound. Neighbours are counted within 1.32 times the cation's usual distance to its three nearest anions, and their means are over the cations. The mean bond length averages each kind of bond's median. The formation energy is from the elements' crystals and molecules, whose runs had their own cutoff and k-meshes, with no correction. The electrons' responses are plain r²SCAN's. The spectrum is of independent electrons on a finer mesh, with the empty bands raised by HSE06's shift. Tauc's line is fitted where α is 30,000 to 200,000 per cm, and no gap is given where it ends well below the cells' lowest transitions. The index is at 633 nm, from ε∞ in a finite field, with that spectrum's dispersion.", "check_against_measurements": {"summary": "Against measurements on dense films and bulk glasses of oxides and oxynitrides, this method's mean error, and its root-mean-square error in a change, were: density 1% low and 5% (45 cases); Young's modulus 18% low and 21% (29 cases); index 1% high and 3% (34 cases); dielectric constant κ 3% low and 37% (76 cases); Tauc gap 13% low and 23% (31 cases, and 1 with no value). Over amorphous materials of all sorts, they were 1% high and 2% for 50 bond lengths, and 1% high and 13% for 53 coordination numbers. No formation energy or thermal conductivity was compared.", "properties": {"density": {"bar": "met", "least_change_taken_as_resolved": "12%"}, "Young's modulus": {"bar": "missed, with an error in a change of 21% (23% among films), against a bar of 11% and 64% for predicting no change", "least_change_taken_as_resolved": "26%"}, "refractive index": {"bar": "missed, with an error in a change of 4.1% among films, against a bar of 3.5% and 19% for predicting no change", "least_change_taken_as_resolved": "7%"}, "dielectric constant κ": {"bar": "missed, with an error in a change of 37% (45% among films), against a bar of 15% and 90% for predicting no change", "least_change_taken_as_resolved": "57%"}, "mean bond length": {"bar": "missed, with an error in a change of 2.7% among films, against a bar of 2% and 22% for predicting no change", "least_change_taken_as_resolved": "4%"}, "mean coordination number": {"bar": "missed, with an error in a change of 13% (15% among films), against a bar of 10% and 69% for predicting no change", "least_change_taken_as_resolved": "17%"}}}, "atoms_in_the_cell": {"Ga": 24, "O": 60, "Si": 5, "Sn": 7}, "density_g_per_cm3": 5.236, "youngs_modulus_gpa": 136.575, "mean_coordination": 4.944, "mean_bond_length_angstrom": 1.914, "formation_energy_ev_per_atom": -2.101, "static_dielectric_constant": 10.168, "refractive_index": 1.873, "bulk_modulus_gpa": 118.986, "shear_modulus_gpa": 52.18, "electronic_dielectric_constant": 3.412, "hse06_gap_between_levels_at_gamma_ev": 3.634, "failures": [], "structure_from_the_learned_potential": {"cubic_cell_side_angstrom": 10.474, "positions_angstrom": {"Ga": [[5.355, 9.565, 1.336], [4.72, 3.292, 7.717], [8.15, 8.792, 5.043], [9.576, 9.383, 10.409], [2.507, 4.104, 2.823], [2.252, 1.457, 2.045], [3.952, 5.247, 5.073], [7.481, 7.464, 8.908], [5.383, 1.441, 3.052], [4.637, 9.072, 9.039], [0.736, 4.34, 5.553], [6.6, 1.265, 9.232], [0.497, 7.737, 5.931], [9.136, 10.236, 7.61], [0.255, 0.077, 4.692], [2.589, 10.014, 7.01], [5.423, 7.725, 4.168], [1.329, 2.934, 7.779], [9.426, 6.102, 4.064], [5.669, 6.269, 7.166], [8.398, 0.068, 2.291], [2.312, 8.973, 0.317], [2.887, 9.426, 3.511], [6.822, 4.581, 9.905]], "O": [[4.227, 3.442, 5.895], [6.326, 9.018, 5.134], [10.123, 3.344, 6.839], [1.734, 2.636, 5.74], [6.973, 2.732, 10.304], [4.037, 0.165, 2.412], [8.659, 4.277, 9.15], [8.409, 8.817, 1.333], [3.03, 3.038, 1.256], [7.566, 0.196, 6.535], [1.949, 5.406, 1.515], [3.223, 3.351, 8.804], [4.275, 4.988, 3.133], [8.944, 1.919, 3.498], [4.132, 8.564, 0.267], [9.308, 3.494, 1.361], [6.218, 1.427, 4.733], [9.52, 6.235, 2.107], [0.645, 2.267, 9.489], [2.717, 6.158, 9.375], [7.379, 6.371, 10.394], [2.167, 4.991, 4.495], [1.542, 0.239, 3.368], [0.553, 8.2, 0.328], [2.041, 1.17, 7.864], [5.814, 4.661, 8.275], [6.583, 0.256, 2.194], [3.777, 5.932, 6.922], [5.695, 7.636, 8.448], [3.744, 8.293, 4.562], [2.345, 8.344, 2.112], [7.969, 7.229, 4.028], [8.446, 8.958, 8.971], [1.876, 0.448, 0.459], [9.394, 8.665, 6.389], [3.641, 0.779, 5.643], [7.531, 3.613, 6.046], [8.383, 1.257, 8.682], [9.147, 9.873, 3.874], [1.617, 7.412, 7.32], [1.419, 9.457, 5.696], [9.898, 4.275, 3.99], [5.504, 1.621, 7.756], [7.623, 6.392, 7.374], [5.791, 10.269, 9.973], [3.411, 2.408, 3.633], [9.97, 5.879, 5.934], [4.357, 9.485, 7.255], [9.884, 0.923, 6.078], [0.459, 7.304, 4.054], [5.559, 6.19, 5.255], [5.881, 2.979, 2.364], [6.893, 5.314, 2.467], [0.977, 2.763, 2.734], [2.519, 9.637, 8.988], [0.084, 10.231, 8.952], [1.526, 4.788, 7.371], [5.863, 7.997, 2.358], [9.351, 0.657, 0.808], [5.112, 4.822, 0.589]], "Si": [[2.394, 6.097, 7.786], [3.218, 2.296, 5.228], [9.859, 3.12, 2.808], [5.544, 4.506, 2.2], [1.419, 0.645, 9.319]], "Sn": [[3.176, 4.547, 10.438], [8.717, 4.718, 7.195], [9.13, 2.456, 10.151], [5.577, 0.165, 6.174], [8.188, 1.879, 5.436], [0.855, 7.047, 2.013], [7.632, 7.046, 1.871]]}}, "structure_relaxed_by_dft": {"cubic_cell_side_angstrom": 10.456, "positions_angstrom": {"Ga": [[5.343, 9.548, 1.337], [4.714, 3.284, 7.701], [8.127, 8.788, 5.055], [9.56, 9.376, 10.394], [2.5, 4.095, 2.812], [2.27, 1.443, 2.043], [3.944, 5.241, 5.058], [7.468, 7.459, 8.894], [5.36, 1.45, 3.053], [4.613, 9.048, 9.027], [0.729, 4.332, 5.544], [6.59, 1.261, 9.218], [0.494, 7.716, 5.923], [9.128, 10.229, 7.6], [0.254, 0.082, 4.685], [2.588, 9.982, 6.994], [5.425, 7.687, 4.154], [1.324, 2.929, 7.765], [9.394, 6.09, 4.062], [5.661, 6.26, 7.15], [8.382, 0.09, 2.295], [2.304, 8.94, 0.318], [2.869, 9.396, 3.543], [6.812, 4.58, 9.895]], "O": [[4.213, 3.43, 5.881], [6.297, 9.007, 5.119], [10.089, 3.336, 6.829], [1.72, 2.622, 5.717], [6.967, 2.73, 10.294], [4.018, 0.155, 2.419], [8.661, 4.289, 9.142], [8.403, 8.809, 1.345], [3.041, 3.028, 1.24], [7.555, 0.189, 6.516], [1.93, 5.39, 1.498], [3.222, 3.363, 8.794], [4.269, 4.99, 3.121], [8.919, 1.915, 3.482], [4.123, 8.527, 0.28], [9.307, 3.505, 1.351], [6.203, 1.444, 4.734], [9.501, 6.214, 2.1], [0.651, 2.263, 9.475], [2.732, 6.166, 9.366], [7.384, 6.365, 10.383], [2.155, 4.988, 4.483], [1.532, 0.241, 3.358], [0.543, 8.17, 0.321], [2.056, 1.168, 7.846], [5.822, 4.65, 8.253], [6.565, 0.263, 2.199], [3.769, 5.909, 6.908], [5.672, 7.608, 8.449], [3.729, 8.218, 4.558], [2.33, 8.324, 2.124], [7.938, 7.225, 4.028], [8.404, 8.975, 8.963], [1.879, 0.435, 0.459], [9.383, 8.652, 6.399], [3.629, 0.759, 5.61], [7.498, 3.617, 6.039], [8.375, 1.28, 8.65], [9.132, 9.851, 3.872], [1.623, 7.414, 7.315], [1.435, 9.428, 5.659], [9.873, 4.259, 3.991], [5.491, 1.606, 7.737], [7.622, 6.401, 7.35], [5.78, 10.245, 9.961], [3.417, 2.402, 3.616], [9.95, 5.878, 5.933], [4.361, 9.447, 7.227], [9.875, 0.938, 6.076], [0.445, 7.298, 4.04], [5.576, 6.155, 5.242], [5.882, 2.979, 2.354], [6.899, 5.308, 2.469], [0.983, 2.758, 2.726], [2.527, 9.608, 8.967], [0.097, 10.208, 8.932], [1.508, 4.79, 7.372], [5.854, 7.977, 2.346], [9.339, 0.674, 0.802], [5.115, 4.829, 0.587]], "Si": [[2.393, 6.093, 7.78], [3.208, 2.283, 5.212], [9.845, 3.114, 2.799], [5.546, 4.507, 2.198], [1.428, 0.646, 9.303]], "Sn": [[3.178, 4.554, 10.427], [8.693, 4.717, 7.186], [9.123, 2.465, 10.13], [5.567, 0.162, 6.158], [8.172, 1.886, 5.432], [0.846, 7.031, 2.013], [7.626, 7.041, 1.868]]}}, "run_times": ["melt and quench on the learned potential PET-MAD-S 1.6 (with VASP's single points, to correct its pressure), 6 runs (96 to 104 atoms): 2,613 to 4,400 s each on 16 vCPUs (AMD EPYC, Intel Xeon).", "r²SCAN+rVV10 relaxation in VASP, 6 runs (96 to 104 atoms): 520 to 2,555 s each on 16 vCPUs (AMD EPYC, Intel Xeon).", "r²SCAN response to a field in VASP, 4 runs (96 to 104 atoms): 1,334 to 3,809 s each on 16 vCPUs (AMD EPYC, Intel Xeon).", "r²SCAN+rVV10 force constants in VASP, 4 runs (96 to 104 atoms): 1,231 to 2,002 s each on 16 vCPUs (AMD EPYC, Intel Xeon).", "r²SCAN+rVV10 elastic constants in VASP, 6 runs (96 to 104 atoms): 2,295 to 3,691 s each on 16 vCPUs (AMD EPYC, Intel Xeon).", "HSE06 levels in VASP, 4 runs (96 to 104 atoms): 237 to 389 s each on 16 vCPUs (AMD EPYC, Intel Xeon).", "r²SCAN optical spectrum in VASP, 4 runs (96 to 104 atoms): 1,483 to 2,828 s each on 16 vCPUs (AMD EPYC, Intel Xeon)."]}